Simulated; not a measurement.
{"formula": "HfZr3Nb8", "space_group": "R3m", "property": "core-level shift in X-ray photoemission", "of": {"line": "Zr 3d", "reference": "zirconium, in space group 194"}, "method": {"name": "r²SCAN without spin–orbit coupling, with a core electron lifted to the Fermi level on one atom in a supercell of 48 atoms, and the valence electrons relaxed (ΔSCF). Our own script subtracts the reference crystal's result", "program": "VASP 6.6.1", "known_error": "Our only tests on magnets were ten lines of Fe, Co, Ni, NiO, Co₃Sn₂S₂, CuBi₂O₄ and VN (to which r²SCAN gives moments), of which divalent Cu's lay 1.5 eV below the measured one, and the others from 0.7 below to 0.4 above, while in ionic oxides without moments most lines were about 1 eV too high."}, "notes": ["The sites of Zr are numbered as the structure lists them, and a value without a site is the mean over its atoms.", "A positive shift is a higher binding energy than the reference's. The initial-state part is from the level's depth in the ground state, and the screening part is positive where the hole is screened less well than in the reference. Satellites, vibrations and surfaces are left out.", "The level's depth is from the crystal's own cell, and the screening part from two runs of the supercell with the same settings, with the hole and without. There the hole's atom is a species of its own, and the others may have softer PAW files.", "The reference was calculated at its measured structure."], "caution": "The crystal's structure or ground state is in some doubt; see the notes after the results.", "structure": {"cell": {"a": 5.544, "c": 27.147}, "sites": [["Hf", "3a", 0, 0, 0], ["Zr", "3a", 0, 0, 0.1248], ["Zr", "3a", 0, 0, 0.5001], ["Zr", "3a", 0, 0, 0.6254], ["Nb", "3a", 0, 0, 0.3128], ["Nb", "3a", 0, 0, 0.8123], ["Nb", "9b", 0.1664, 0.8336, 0.8964], ["Nb", "9b", 0.1669, 0.8331, 0.3954]], "relaxed_in": "r²SCAN", "starting_structure": "a calculated one from the Alexandria database"}, "values": {"binding_energy_from_the_fermi_level_eV": 178.49, "binding_energy_shift_eV": -0.31, "initial_state_part_eV": -0.37, "screening_part_eV": 0.06, "binding_energy_from_the_fermi_level_by_site_eV": {"Zr1": 178.49, "Zr2": 178.51, "Zr3": 178.48}, "binding_energy_shift_by_site_eV": {"Zr1": -0.31, "Zr2": -0.29, "Zr3": -0.32}, "initial_state_part_by_site_eV": {"Zr1": -0.37, "Zr2": -0.35, "Zr3": -0.39}, "screening_part_by_site_eV": {"Zr1": 0.06, "Zr2": 0.06, "Zr3": 0.07}, "counted_from": "the Fermi level", "reference_counted_from": "the Fermi level"}, "ground_state": {"method": "r²SCAN", "program": "our DFT code", "energy_above_hull_meV_per_atom": 63, "magnetic_order": "ferromagnetic", "kind_of_order_is_decided_in_this_method": false}, "notes_on_the_results": {"notes": ["The spins were started in the crystal's ferromagnetic order. The reference, zirconium, is calculated with no moments allowed, so any shift includes what the moments themselves do.", "The remaining notes are on the crystal's structure and ground state.", "The magnetic order is undecided, since the lowest states are too close to rank with confidence. DFT often gives a metal weak moments that the real one lacks, so this one's may not be real."]}, "run_times": {"this_property": ["VASP, r²SCAN ground state with its core levels, 2 runs: 45 s (2 atoms, 5,733 k-points) and 7.5 min (12 atoms, 392 k-points, spin-polarised) on 16 vCPUs (AMD EPYC).", "VASP, r²SCAN ΔSCF core-level binding energy from a ground state and a core-hole run, 4 runs: from 9.2 min (36 atoms, 48 k-points) to 53 min (48 atoms, 3×3×3 k-mesh, spin-polarised) on 16 vCPUs, summing to 2.3 h.", "Together these used 39 vCPU-hours.", "Its runs, timed or not, include those on its reference."]}}